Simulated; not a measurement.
{"formula": "La(HSO4)3", "space_group": "P6_3", "property": "Bader charges", "method": {"name": "r²SCAN, with Bader's analysis of the density", "program": "our DFT code", "known_error": "In our tests on over 100 crystals, our DFT code's and VASP's mean charges of an element differed by 0.01 e in the median, and by about 0.3 e at most, in perchlorates, where our DFT code's match a calculation with all the electrons."}, "notes": ["Sites are numbered by element in the order of the structure's list, and are given only where an element's atoms differ by 0.05 e or more.", "A Bader charge is not an oxidation state: in a salt it's usually smaller, and in an alloy it also counts how the atoms share the space.", "Our own script averages the atoms' charges, and gives any maximum of the density on a bond between two like atoms of a non-metal or metalloid to those atoms.", "The remaining notes are on the crystal's structure and ground state.", "The gap in r²SCAN is typically 20 to 30% too narrow, by our tests."], "values": {"mean_charges_e": {"La": 2.42, "H": 0.65, "S": 4.08, "O": -1.38}, "charges_of_unlike_sites_e": {"O1": -1.29, "O2": -1.41, "O3": -1.43, "O4": -1.42}, "mean_basin_volumes_Å3": {"La": 17.6, "H": 2.0, "S": 3.5, "O": 16.0}}, "structure": {"cell": {"a": 9.468, "c": 5.931}, "sites": [["La", "2b", "1/3", "2/3", 0.0015], ["H", "6c", 0.0803, 0.2447, 0.1306], ["S", "6c", 0.0946, 0.7002, 0.5061], ["O", "6c", 0.0081, 0.8049, 0.5192], ["O", "6c", 0.0294, 0.4708, 0.0039], ["O", "6c", 0.1861, 0.757, 0.2945], ["O", "6c", 0.2026, 0.7447, 0.6998]], "relaxed_in": "r²SCAN", "starting_structure": "a calculated one from the Materials Project"}, "ground_state": {"method": "r²SCAN", "program": "our DFT code", "energy_above_hull_meV_per_atom": 0, "magnetic_order": "none"}, "run_times": {"this_property": ["Our DFT code, r²SCAN single point with Bader charges (38 atoms, 112 k-points): 28 s on 16 vCPUs (Intel Xeon)."]}}